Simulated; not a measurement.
{"formula": "Mg2HfNb3N6", "space_group": "C2/m", "property": "orbital make-up of the electronic states", "method": {"name": "r²SCAN, with Löwdin's projections of the states", "program": "our DFT code", "known_error": "In our tests on 61 crystals, our DFT code and VASP agreed within 0.05 eV on a centre and 1 point on a share nine times in ten, but another choice of orbitals often changes a share by 10 to 60% of itself, and typically moves a centre by 0.1 eV, or by 0.3 for an early metal's d and 0.7 for a metal's p."}, "notes": ["Our DFT code projects the states on free atoms' orbitals, made orthogonal by Löwdin's method, and our own script averages over energy, so counts and shares are approximate.", "A shell's centre is the mean energy of the middle 80% of its filled states, over all its element's atoms, and its marks are the means around their 10% and 90% points. Its count includes its share of the bonds, so a formally empty shell has one too.", "What a shell has below the lowest energy that is counted, as in the 2s bands of N, O and F, is left out, so its count can be short.", "Energies are from the Fermi level, and states are counted down to −12 eV. A shell may have gaps between its marks, so its centre is a mean and needn't be a level. Weight in a distant band can pull a mark far out, and the centre too.", "Densities of states are of both spins, and are converged to about 5%, except beside narrow peaks and in dips. Those at the Fermi level are averaged over about 0.1 eV, so beside a steep edge they take in its tail.", "The rest of the states lies in shells that aren't named, such as most elements' outer s, or in no orbital, as between the atoms. Most metals' empty p shells aren't projected on, so their neighbours' counts and shares take in part of that weight.", "These states are calculated without spin–orbit coupling, which would split Hf 5d."], "values": {"filled_shells": {"Hf 5d": {"electrons_per_atom": 2.3, "centre_eV": -4.76, "lower_mark_eV": -7.0, "upper_mark_eV": -1.0}, "Nb 4d": {"electrons_per_atom": 3.4, "centre_eV": -3.97, "lower_mark_eV": -6.9, "upper_mark_eV": -0.4}, "N 2p": {"electrons_per_atom": 4.3, "centre_eV": -4.79, "lower_mark_eV": -6.8, "upper_mark_eV": -2.7}}, "states_at_the_fermi_level_per_eV_per_atom": 0.28, "mean_states_per_eV_per_atom_in_ranges_from_the_fermi_level": {"−1.5 to 0 eV": 0.25, "−0.3 to 0 eV": 0.33, "0 to 0.3 eV": 0.2, "0 to 1.5 eV": 0.27}, "shares_at_the_fermi_level_percent": {"Nb 4d": 69, "N 2p": 22, "Hf 5d": 5, "the rest": 4}, "states_at_the_fermi_level_per_eV_per_atom_of_its_element": {"Hf 5d": 0.17, "Nb 4d": 0.78, "N 2p": 0.13}}, "structure": {"cell": {"a": 5.326, "b": 9.225, "c": 5.479, "beta": 108.42}, "sites": [["Mg", "4g", 0, 0.3349, 0], ["Hf", "2a", 0, 0, 0], ["Nb", "2d", 0, 0.5, 0.5], ["Nb", "4h", 0, 0.1827, 0.5], ["N", "4i", 0.2485, 0, 0.7398], ["N", "8j", 0.2478, 0.1679, 0.2418]], "relaxed_in": "r²SCAN", "starting_structure": "a calculated one from the Alexandria database"}, "ground_state": {"method": "r²SCAN", "program": "our DFT code", "energy_above_hull_meV_per_atom": 86, "magnetic_order": "none"}, "notes_on_the_results": {"notes": ["Within 1.5 eV of the Fermi level the density of states, per eV and atom and averaged over about 0.1 eV, is highest (0.48) at +1.15 eV. Within 1.5 eV of the Fermi level it is lowest (0.057) at +0.60 eV."]}, "run_times": {"this_property": ["Our DFT code, r²SCAN single point with density of states (12 atoms, 448 k-points, 2,925-point k-mesh for the density of states): 36 s on 16 vCPUs (AMD EPYC)."]}}